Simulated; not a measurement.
{"formula": "SrNF", "space_group": "C2/m", "property": "band gap and magnetic moments under pressure", "method": {"name": "r²SCAN, from cells of slightly less and more volume with the shape and atoms relaxed, at 0 K", "program": "dft", "known_error": "In our tests of r²SCAN on nine mostly stiff crystals without moments, the gap's dE/d ln V was on average 1.0 eV from the measured one and its dE/dP 7 meV per GPa, though a soft crystal's error per GPa can be many times that, and those tests say nothing of a magnet's slopes."}, "notes": ["The remaining notes are on the crystal's structure and ground state.", "r²SCAN can choose the wrong magnetic order, or give one to a crystal that really has none."], "caution": "Some of these results are doubtful; see the notes after them.", "values": {"gap_slope_with_pressure_meV_per_GPa": -10.8, "gap_slope_with_log_volume_eV": 0.75, "least_direct_gap_slope_with_log_volume_eV": 0.01, "log_moment_slope_with_log_volume": 0.51, "hydrostatic_bulk_modulus_GPa": 69.2}, "structure": {"cell": {"a": 7.047, "b": 3.99, "c": 6.81, "beta": 95.92}, "sites": [["Sr", "4i", 0.1463, 0, 0.2476], ["N", "4i", 0.4333, 0, 0.0546], ["F", "4i", 0.179, 0, 0.618]], "relaxed_in": "r²SCAN", "starting_structure": "a calculated one from the Alexandria database"}, "ground_state": {"method": "r²SCAN", "program": "dft", "energy_above_hull_meV_per_atom": 30, "band_gap_eV": 0.96, "magnetic_order": "antiferromagnetic"}, "notes_on_the_results": {"notes": ["With 2% less and more volume (steps of 0.02 in ln V), and the shape and atoms relaxed, in the same magnetic order, the pressure changes by +1.45 and −1.32 GPa, which is a bulk modulus of 69.2 GPa. Each 1% of volume changes a by 0.35%, b by 0.33% and c by 0.31%, and the angles too.", "The r²SCAN gap changes by −16 meV when squeezed and by +14 meV when stretched, so dE/d ln V is 0.75 eV and dE/dP is −10.8 meV per GPa.", "The least direct gap changes by −1 meV when squeezed and by 0 meV when stretched, so its dE/d ln V is 0.01 eV and its dE/dP is −0.2 meV per GPa.", "The integral of the spin density's size, which is 0.27 μB per atom, changes by −1.05% when squeezed and by +1.00% when stretched, so d ln m/d ln V is 0.51.", "A slope of under 1 eV in the volume is within the method's error, so even its sign is unsure.", "The remaining notes are on the crystal's structure and ground state.", "Where a spin is spread over several atoms, as here, the gap in r²SCAN was typically about half of HSE06's in our tests."]}, "run_times": {"this_property": ["r²SCAN relaxation in a fixed cell, 7 runs (12 atoms, 192 k-points, spin-polarised): from 11 s to 21 s (both of those: 2 steps) on 16 vCPUs (Intel Xeon), summing to 2.0 min.", "r²SCAN single point with band energies, 3 runs (12 atoms, 192 k-points, spin-polarised): from 13 s (bands at 61 k-points) to 19 s (bands at 63 k-points) on 16 vCPUs (Intel Xeon), summing to 48 s.", "Together these used 45 vCPU-minutes."]}}